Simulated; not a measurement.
{"formula": "TlAcTa2O7", "space_group": "P4/mmm", "property": "effective masses", "method": {"name": "r²SCAN without spin–orbit coupling or phonons, as the bare bands' conductivity masses, averaged over each edge's carriers at 300 K", "program": "The DFT code and BoltzTraP2 26.3.1", "known_error": "In our tests against HSE06 with spin–orbit coupling, r²SCAN's mean masses were 8% off for the electrons of 12 semiconductors and 13% off for the holes of nine, which were mostly too light."}, "notes": ["A carrier's mass is the harmonic mean over directions.", "The distance to the next band is the least at one k-point, among the states within 0.1 eV of the edge.", "Values are capped at 50 mₑ. A heavier mass is only rough, and the interpolation's noise can make it far too light.", "The remaining notes are on the crystal's structure and ground state.", "The gap in r²SCAN is typically 20 to 30% too narrow, by our tests."], "caution": "Some of these results are doubtful; see the notes after them.", "structure": {"cell": {"a": 3.89, "c": 11.292}, "sites": [["Tl", "1a", 0, 0, 0], ["Ac", "1b", 0, 0, 0.5], ["Ta", "2h", 0.5, 0.5, 0.2902], ["O", "1d", 0.5, 0.5, 0.5], ["O", "2h", 0.5, 0.5, 0.1325], ["O", "4i", 0, 0.5, 0.3276]], "relaxed_in": "r²SCAN", "starting_structure": "a calculated one from the Alexandria database"}, "values": {"electron_mass_mₑ": 0.57, "electron_masses_by_direction_mₑ": {"in the ab plane": 0.38, "along c": "over 50"}, "electron_density_of_states_mass_mₑ": 1.5, "effective_density_of_conduction_states_at_300_K_per_cm3": 4.6e+19, "conduction_bottom_at": "Z", "distance_to_the_next_conduction_band_eV": 0.03, "hole_mass_mₑ": 2.0, "hole_masses_by_direction_mₑ": {"in the ab plane": 1.5, "along c": 5.5}, "hole_density_of_states_mass_mₑ": 6.0, "effective_density_of_valence_states_at_300_K_per_cm3": 3.7e+20, "valence_top_at": "A", "distance_to_the_next_valence_band_eV": 0.0}, "ground_state": {"method": "r²SCAN", "program": "dft", "energy_above_hull_meV_per_atom": 41, "magnetic_order": "none"}, "notes_on_the_results": {"notes": ["Electrons, whose edge lies at Z: 0.38 mₑ in the ab plane and over 39000 along c, with a harmonic mean of 0.57. Their density-of-states mass, with all bands and valleys, is 1.49 mₑ. At the edge's own wavevector, the next band lies 0.03 eV higher. Among the states within 0.1 eV of the edge, that vertical distance is no smaller.", "Two bands meet at the valence top, to within 5 meV.", "HSE06 puts the valence top at X, so the holes' masses may differ from these."]}, "run_times": {"this_property": ["r²SCAN single point with band energies, 2 runs (11 atoms, 50 k-points): 11 s (bands at 1 k-point) and 18 s (bands at 45 k-points) on 4 vCPUs (Intel Xeon).", "r²SCAN single point with band energies, 5 runs (11 atoms, 50 k-points): from 6 s (bands at 144 k-points) to 23 s (bands at 320 k-points) on 16 vCPUs, summing to 71 s.", "BoltzTraP2, band interpolation and Boltzmann transport (11 atoms, 5 bands, 644 irreducible k-points): 26 s on 4 vCPUs (AMD EPYC).", "Together these used 23 vCPU-minutes."]}}